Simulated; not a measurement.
{"formula": "LiFeSi2O6", "space_group": "C2/c", "property": "altermagnetism and spin splitting", "method": {"name": "r²SCAN+U (U = 2.5 eV on Fe)", "program": "dft", "known_error": "Its classing of a given order agreed with a second analysis for all 137 antiferromagnets in our tests, so it is as sure as the calculated order and structure."}, "notes": ["The remaining notes are on the crystal's structure and ground state.", "In our tests on oxides, the gap in r²SCAN with a U missed measured ones by 0.5 eV on average, and was about as often too wide as too narrow.", "r²SCAN+U can choose the wrong magnetic order, or give one to a crystal that really has none."], "structure": {"cell": {"a": 9.673, "b": 8.712, "c": 5.302, "beta": 110.26}, "sites": [["Li", "4e", 0, 0.2488, 0.25], ["Fe", "4e", 0, 0.6025, 0.25], ["Si", "8f", 0.2025, 0.0894, 0.7336], ["O", "8f", 0.1169, 0.4145, 0.1498], ["O", "8f", 0.1316, 0.2575, 0.666], ["O", "8f", 0.1441, -0.0044, 0.4506]], "relaxed_in": "r²SCAN+U (U = 2.5 eV on Fe)", "starting_structure": "a measured one from the Crystallography Open Database"}, "values": {"is_altermagnet": false, "largest_spin_moment_within_a_sphere_μB": 3.99}, "ground_state": {"method": "r²SCAN+U", "program": "dft", "energy_above_hull_meV_per_atom": 0, "magnetic_order": "antiferromagnetic"}, "notes_on_the_results": {"notes": ["In the calculated order, spins are parallel out to 3.20 Å, and opposed in half of the Fe–Fe pairs at 5.30 Å and in all at 6.51 Å. The real crystal's pattern can be another.", "It isn't an altermagnet, since a translation takes one spin's atoms to the other's, which makes the two spins' bands the same at every k-point. None of the orders that were searched is one."]}}